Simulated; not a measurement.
{"formula": "ZnGa11", "space_group": "P6/mmm", "property": "relaxed structure and formation energy", "method": {"name": "r²SCAN", "program": "dft", "known_error": "On alloys and other crystals with few anions or none in our tests, it missed measured formation enthalpies by 0.05 eV per atom and volumes by 1.5% on average. Its competing phases and elements may have used any of our builds. Put on one zero, their energies agreed within 0.13 meV per atom in nine of ten, but about one magnetic run in fifty ended in another state."}, "notes": ["A learned potential took the relaxation's first steps, and DFT finished it. No distortion of lower symmetry was looked for, except any that an order of spins or orbitals brings, so the crystal may be unstable against one.", "The hull is built from a list of measured and predicted phases of these elements, in the same method. Most of those were relaxed by a learned potential and then loosely by DFT, which in a few left the potential's cell as it was.", "The states at the Fermi level are averaged over about 0.1 eV.", "A label such as Ga1 counts that element's sites, in the structure's order.", "The formation energy is relative to hcp Zn and α-Ga.", "Our list of phases has no other structure of this formula, so none was compared."], "values": {"formation_energy_eV_per_atom": 0.162, "energy_above_hull_meV_per_atom": 162, "cohesive_energy_eV_per_atom": 2.56, "band_gap_eV": 0.0, "states_at_fermi_level_per_eV_per_atom": 0.36, "unenhanced_sommerfeld_coefficient_mJ_per_K2_per_mol_of_atoms": 0.85, "density_g_per_cm3": 6.45, "volume_Å3_per_atom": 17.86, "magnetic_order": "none", "dimensions_of_bonding": 3, "is_polar": false, "nearest_neighbours_Å": {"Ga–Ga": 2.72, "Zn–Zn": 2.79}, "neighbours": {"Zn": "2 Zn at 2.79 Å (180° apart) and 12 Ga at 3.07 Å", "Ga1": "11 Ga (3 at 2.72, 2 at 2.79 and 6 at 3.05 Å)", "Ga2": "12 Ga (2 at 2.72, 2 at 2.79 and 8 at 3.05 Å) [cuboctahedron]", "Ga3": "10 Ga (2 at 2.73, 2 at 2.79 and 6 at 3.05 Å) and 2 Zn at 3.07 Å [anticuboctahedron]"}, "lowest_mixture_of_other_formulas": [{"formula": "Ga", "share_of_atoms": 0.917}, {"formula": "Zn", "share_of_atoms": 0.083}], "energy_above_that_mixture_meV_per_atom": 162}, "structure": {"cell": {"a": 9.425, "c": 2.786}, "sites": [["Zn", "1a", 0, 0, 0], ["Ga", "2c", "1/3", "2/3", 0], ["Ga", "3f", 0.5, 0, 0], ["Ga", "6m", 0.1674, 0.3348, 0.5]], "relaxed_in": "r²SCAN", "before_relaxation": {"source": "a calculated one from the Alexandria database", "space_group": "P6/mmm", "cell": {"a": 9.657, "c": 2.789}, "sites": [["Zn", "1a", 0, 0, 0], ["Ga", "2c", "1/3", "2/3", 0], ["Ga", "3f", 0.5, 0, 0], ["Ga", "6m", 0.167, 0.334, 0.5]]}}, "notes_on_the_results": {"notes": ["The relaxed crystal is itself among the listed phases, one from Alexandria.", "No moments survive from a start with parallel spins."]}, "run_times": {"relaxation_and_ground_state": ["The learned potential PET-MAD, first guess at the structure, which DFT may not use (12 atoms): 12 s on 4 vCPUs (AMD EPYC).", "r²SCAN single point, 3 runs (12 atoms): from 10 s (192 k-points, light settings) to 18 s (192 k-points, spin-polarised, light settings) on 4 vCPUs (AMD EPYC), summing to 42 s.", "r²SCAN relaxation, 2 runs (12 atoms): 8 s (459 k-points, 7 steps) and 16 s (224 k-points, 10 steps) on 16 vCPUs (AMD EPYC).", "r²SCAN single point with band energies (12 atoms, 350 k-points, bands at 120 k-points): 14 s on 16 vCPUs (AMD EPYC).", "Together these used 14 vCPU-minutes."]}}